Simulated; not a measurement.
{"formula": "Nd5Pm3N8", "space_group": "R-3m", "property": "effective masses", "method": {"name": "r²SCAN without spin–orbit coupling or phonons, as the bare bands' conductivity masses, averaged over each edge's carriers at 300 K", "program": "Our DFT code and BoltzTraP2 26.3.1"}, "notes": ["A carrier's mass is the harmonic mean over directions.", "The distance to the next band is the least at one k-point, among the states within 0.1 eV of the edge.", "Real 4f levels, which are left out, can lie within the gap, and then take the place of a band edge.", "The remaining notes are on the crystal's structure and ground state.", "Nd and Pm are calculated as trivalent, with their 4f electrons held in the core, so those moments and levels are left out. Their PAW files are pslibrary's, regenerated with an added f projector that was set by agreement with VASP."], "caution": "Some of these results are doubtful; see the notes after them.", "structure": {"cell": {"a": 7.263, "c": 17.794}, "sites": [["Nd", "3a", 0, 0, 0], ["Nd", "3b", 0, 0, 0.5], ["Nd", "9d", 0.5, 0, 0.5], ["Pm", "9e", 0.5, 0, 0], ["N", "6c", 0, 0, 0.2507], ["N", "18h", 0.1662, 0.8338, 0.5838]], "relaxed_in": "r²SCAN", "starting_structure": "a calculated one from the Alexandria database"}, "values": {"electron_mass_mₑ": 0.12, "electron_density_of_states_mass_mₑ": 0.37, "effective_density_of_conduction_states_at_300_K_per_cm3": 5.7e+18, "conduction_bottom_at": "Γ", "distance_to_the_next_conduction_band_eV": 0.0, "hole_mass_mₑ": 0.44, "hole_masses_by_direction_mₑ": {"in the ab plane": 0.45, "along c": 0.44}, "hole_density_of_states_mass_mₑ": 1.2, "effective_density_of_valence_states_at_300_K_per_cm3": 3.4e+19, "valence_top_at": "Γ", "distance_to_the_next_valence_band_eV": 0.0}, "ground_state": {"method": "r²SCAN", "program": "our DFT code", "energy_above_hull_meV_per_atom": 1, "magnetic_order_without_4f_moments": "none"}, "notes_on_the_results": {"notes": ["Three bands meet at the conduction bottom, to within 5 meV.", "Three bands meet at the valence top, to within 5 meV.", "The gap of these bands, 0.13 eV, is well under HSE06's, 0.59, so a light band's mass is probably too light.", "The remaining notes are on the crystal's structure and ground state.", "In r²SCAN, a gap as narrow as this crystal's is often half the real one, or less."], "on_the_method": {"known_error": "These bands' gap is far from HSE06's, which our tests don't cover, and a light band's mass can then be off by a factor of two or more."}}, "run_times": {"this_property": ["Our DFT code, r²SCAN single point with band energies (16 atoms, 108 k-points, bands at 32 k-points): 31 s on 4 vCPUs (Intel Xeon).", "Our DFT code, r²SCAN single point with band energies, 5 runs (16 atoms, 108 k-points): from 16 s (bands at 128 k-points) to 33 s (bands at 257 k-points) on 16 vCPUs (Intel Xeon), summing to 1.7 min.", "BoltzTraP2, band interpolation and Boltzmann transport (16 atoms, 12 bands, 649 irreducible k-points): 15 s on 4 vCPUs (AMD EPYC).", "Together these used 30 vCPU-minutes."]}}